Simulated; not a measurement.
{"formula": "Cu6Zn", "space_group": "R-3", "property": "Bader charges", "method": {"name": "r²SCAN, with Bader's analysis of the density", "program": "our DFT code", "known_error": "In our tests on over 100 crystals, our DFT code's and VASP's mean charges of an element differed by 0.01 e in the median, and by about 0.3 e at most, in perchlorates, where our DFT code's match a calculation with all the electrons."}, "notes": ["A Bader charge is not an oxidation state: in a salt it's usually smaller, and in an alloy it also counts how the atoms share the space.", "Our own script averages the atoms' charges, and gives any maximum of the density on a bond between two like atoms of a non-metal or metalloid to those atoms.", "Electrons between the atoms, as in an electride, count as an atom's unless the density has a maximum there."], "caution": "The crystal's structure or ground state is in some doubt; see the notes after the results.", "values": {"mean_charges_e": {"Cu": -0.03, "Zn": 0.19}, "mean_basin_volumes_Å3": {"Cu": 11.7, "Zn": 11.8}}, "structure": {"cell": {"a": 10.702, "c": 2.487}, "sites": [["Cu", "18f", 0.0492, 0.2405, 0.6535], ["Zn", "3a", 0, 0, 0]], "relaxed_in": "r²SCAN", "starting_structure": "a calculated one from the Alexandria database"}, "ground_state": {"method": "r²SCAN", "program": "our DFT code", "energy_above_hull_meV_per_atom": 42, "magnetic_order": "none"}, "notes_on_the_results": {"notes": ["The remaining notes are on the crystal's structure and ground state.", "Another structure of this formula, one built by analogy with a form of LiCu₆, in space group R-3 too but with its atoms arranged differently, lies 40 meV per atom below the crystal."]}, "run_times": {"this_property": ["Our DFT code, r²SCAN single point with Bader charges (7 atoms, 1,280 k-points): 18 s on 4 vCPUs (AMD EPYC)."]}}